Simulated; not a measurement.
{"formula": "Li6BeZrF12", "space_group": "I4_1/amd", "property": "band gap under pressure", "method": {"name": "r²SCAN, from cells of slightly less and more volume with the shape and atoms relaxed, at 0 K", "program": "dft", "known_error": "In our tests of r²SCAN on nine mostly stiff crystals without moments, the gap's dE/d ln V was on average 1.0 eV from the measured one and its dE/dP 7 meV per GPa, though a soft crystal's error per GPa can be many times that."}, "notes": ["The remaining notes are on the crystal's structure and ground state.", "The gap of a halide in r²SCAN is typically 25 to 35% too narrow, by our tests."], "caution": "Some of these results are doubtful; see the notes after them.", "structure": {"origin_choice": 2, "cell": {"a": 6.542, "c": 18.397}, "sites": [["Li", "8e", 0, 0.25, 0.103], ["Li", "16f", 0.2352, 0, 0], ["Be", "4a", 0, 0.75, 0.125], ["Zr", "4b", 0, 0.25, 0.375], ["F", "16h", 0, 0.0197, 0.2901], ["F", "16h", 0, 0.0365, 0.5772], ["F", "16h", 0, 0.0572, 0.9255]], "relaxed_in": "r²SCAN", "starting_structure": "a measured one from the Crystallography Open Database"}, "values": {"gap_slope_with_pressure_meV_per_GPa": 8.1, "gap_slope_with_log_volume_eV": -0.52, "least_direct_gap_slope_with_log_volume_eV": -0.53, "hydrostatic_bulk_modulus_GPa": 64.1}, "ground_state": {"method": "r²SCAN", "program": "dft", "energy_above_hull_meV_per_atom": 10, "band_gap_eV": 7.14, "magnetic_order": "none"}, "notes_on_the_results": {"notes": ["With 2% less and more volume (steps of 0.02 in ln V), and the shape and atoms relaxed, the pressure changes by +1.35 and −1.22 GPa, which is a bulk modulus of 64.1 GPa. Each 1% of volume changes a by 0.29% and c by 0.41%.", "The r²SCAN gap changes by +11 meV when squeezed and by −9 meV when stretched, so dE/d ln V is −0.52 eV and dE/dP is 8.1 meV per GPa.", "The least direct gap changes by +12 meV when squeezed and by −10 meV when stretched, so its dE/d ln V is −0.53 eV and its dE/dP is 8.3 meV per GPa.", "Its elastic constants didn't settle whether the structure is mechanically stable, and these results are for it with its symmetry kept.", "A slope of under 1 eV in the volume is within the method's error, so even its sign is unsure."]}, "run_times": {"this_property": ["r²SCAN relaxation in a fixed cell, 5 runs (40 atoms, 100 k-points): from 11 s (1 step) to 24 s (5 steps) on 16 vCPUs (AMD EPYC), summing to 83 s.", "r²SCAN single point with band energies, 3 runs (40 atoms, 32 k-points, bands at 34 k-points): 11 s each on 16 vCPUs (AMD EPYC), summing to 33 s.", "Together these used 31 vCPU-minutes."]}}